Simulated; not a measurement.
{"formula": "La2Au2SnSi", "space_group": "P3m1", "property": "relaxed structure and formation energy", "method": {"name": "r²SCAN", "program": "our DFT code", "known_error": "On alloys and other crystals with few anions or none in our tests, it missed measured formation enthalpies by 0.05 eV per atom and volumes by 1.5% on average. Its competing phases and elements may have used any of our builds. Put on one zero, their energies agreed within 0.13 meV per atom in nine of ten, but about one magnetic run in fifty ended in another state."}, "notes": ["The values with spin–orbit coupling rest on a further run, with no atom moved. All the others leave it out. In our tests on six compounds, our DFT code and VASP differed by 0.01 eV per atom on average in the coupling's effect on the formation energy.", "The hull is built from a list of measured and predicted phases of these elements, in the same method. Most of those were relaxed by a learned potential and then loosely by DFT, which in a few left the potential's cell as it was.", "In our tests the cohesive energies of 22 transition metals missed by 0.4 eV per atom on average, and a compound carries its elements' errors in proportion.", "The states at the Fermi level are averaged over about 0.1 eV.", "A label such as La1 counts that element's sites, in the structure's order.", "The formation energy is relative to double hcp La, fcc Au, grey Sn and diamond Si.", "Our list of phases has no other structure of this formula, so none was compared.", "r²SCAN puts grey tin, the reference for Sn, about 0.1 eV per atom too far below white tin, the metal (against the real difference in Mehl et al., arXiv:2010.07168). So a metal's formation energy can be about 0.1 eV too high for each Sn atom, as our fit to measured intermetallics also finds, with a wide scatter. That changes its energy above the hull only where elemental Sn is a competing phase."], "values": {"formation_energy_eV_per_atom": -0.903, "energy_above_hull_meV_per_atom": 45, "cohesive_energy_eV_per_atom": 4.68, "band_gap_eV": 0.0, "states_at_fermi_level_per_eV_per_atom": 0.34, "unenhanced_sommerfeld_coefficient_mJ_per_K2_per_mol_of_atoms": 0.79, "density_g_per_cm3": 9.0, "volume_Å3_per_atom": 25.18, "magnetic_order": "none", "formation_energy_with_spin_orbit_eV_per_atom": -0.924, "band_gap_with_spin_orbit_eV": 0.0, "states_at_fermi_level_with_spin_orbit_per_eV_per_atom": 0.32, "dimensions_of_bonding": 3, "is_polar": true, "nearest_neighbours_Å": {"Au–Si": 2.64, "Au–Sn": 2.66, "La–Au": 3.26, "La–Si": 3.26}, "neighbours": {"La1": "6 Au (3 at 3.26 and 3 at 3.57 Å), 3 Sn at 3.32 Å, 3 Si at 3.38 Å and 1 La at 4.04 Å", "La2": "3 Si at 3.26 Å, 6 Au (3 at 3.27 and 3 at 3.37 Å), 3 Sn at 3.52 Å and 1 La at 4.04 Å", "Au1": "3 Si at 2.64 Å and 6 La (3 at 3.26 and 3 at 3.37 Å)", "Au2": "3 Sn at 2.66 Å and 6 La (3 at 3.27 and 3 at 3.57 Å)", "Sn": "3 Au at 2.66 Å and 6 La (3 at 3.32 and 3 at 3.52 Å)", "Si": "3 Au at 2.64 Å and 6 La (3 at 3.26 and 3 at 3.38 Å)"}, "lowest_mixture_of_other_formulas": [{"formula": "LaAuSi", "space_group": "P6_3/mmc", "share_of_atoms": 0.5, "formation_energy_eV_per_atom": -0.94, "structure_is_by_analogy": true}, {"formula": "LaAuSn", "space_group": "P6_3mc", "share_of_atoms": 0.5, "formation_energy_eV_per_atom": -0.956, "structure_is_from": "the Materials Project"}], "energy_above_that_mixture_meV_per_atom": 45}, "structure": {"cell": {"a": 4.557, "c": 8.401}, "sites": [["La", "1a", 0, 0, 0], ["La", "1a", 0, 0, 0.4806], ["Au", "1b", "1/3", "2/3", 0.2297], ["Au", "1c", "2/3", "1/3", 0.7124], ["Sn", "1b", "1/3", "2/3", 0.7586], ["Si", "1c", "2/3", "1/3", 0.252]], "relaxed_in": "r²SCAN", "before_relaxation": {"source": "a calculated one from the Open Quantum Materials Database", "space_group": "P3m1", "cell": {"a": 4.647, "c": 8.019}, "sites": [["La", "1a", 0, 0, 0], ["La", "1a", 0, 0, 0.4824], ["Au", "1b", "1/3", "2/3", 0.2235], ["Au", "1c", "2/3", "1/3", 0.6995], ["Sn", "1b", "1/3", "2/3", 0.7705], ["Si", "1c", "2/3", "1/3", 0.2724]]}}, "notes_on_the_results": {"notes": ["DFT reaches this structure both by itself and after a learned potential has taken the relaxation's first steps. No distortion of lower symmetry was looked for, except any that an order of spins or orbitals brings, so the crystal may be unstable against one.", "No lower state came from starting with parallel spins."]}, "run_times": {"relaxation_and_ground_state": ["The learned potential PET-MAD, first guess at the structure, which DFT may not use (6 atoms): 16 s on 4 vCPUs (AMD EPYC).", "Our DFT code, r²SCAN single point, 6 runs (6 atoms): from 9 s (243 k-points, light settings) to 25 s (726 k-points) on 4 vCPUs (AMD EPYC), summing to 89 s.", "Our DFT code, r²SCAN relaxation, 2 runs (6 atoms): 19 s (144 k-points, 6 steps) and 35 s (320 k-points, 9 steps) on 4 vCPUs (AMD EPYC).", "Our DFT code, r²SCAN relaxation (6 atoms, 726 k-points, 6 steps): 13 s on 16 vCPUs (AMD EPYC).", "Our DFT code, r²SCAN single point with band energies (6 atoms, 375 k-points, bands at 208 k-points): 29 s on 4 vCPUs (AMD EPYC).", "Our DFT code, r²SCAN single point with density of states (6 atoms, 196 k-points, 1,568-point k-mesh for the density of states): 19 s on 4 vCPUs (AMD EPYC).", "Our DFT code, r²SCAN+SOC single point with density of states (6 atoms, 196 k-points, 1,568-point k-mesh for the density of states): 23 s on 16 vCPUs (AMD EPYC).", "Together these used 23 vCPU-minutes."]}}